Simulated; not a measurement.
{"formula": "Sr2DyNbO6", "space_group": "P2_1/c", "property": "point defect", "of": {"defect": "Sr on Dy's site"}, "method": {"name": "r²SCAN supercell at one k-point, searched from several starting structures in PBEsol, corrected for its size, and set against HSE06's band edges", "program": "VASP 6.6.1, with our DFT code for the band edges and the permittivity, and pydefect 0.10.1 for the correction", "known_error": "This sort of defect wasn't checked systematically, but donors' levels deeper than 0.1 eV were 0.4 eV from measured ones on average, and anion vacancies' 0.6 eV, and localised holes were up to 0.8 eV too deep; formation energies were 0.5 eV off for Schottky and Frenkel pairs, nearly all in halides, and a like calculation of neutral oxygen vacancies was 0.8 eV off."}, "notes": ["Charges from +3 to −1 were calculated, in a supercell of 80 atoms whose images lie 11.6 Å apart. There, at one mean-value k-point, away from Γ, VASP relaxed 16 defect structures with PBEsol, and then, with r²SCAN, the best at each charge that the defect held. A relaxation stops, often at its first step in the second functional, once it is predicted to gain under 4 meV more in the first or 8 meV in the second, and that gain is counted. One that runs out of steps may have up to 50 meV left. The size correction (after Kumagai and Oba) uses a static permittivity of 29 to 35 by axis.", "Aligned by the mean electrostatic potential, HSE06's valence-band top lies 0.75 eV below r²SCAN's, and its conduction-band bottom 0.32 eV above r²SCAN's, whose gap is 3.80 eV with the supercell's settings. The 4f electrons of Dy are held in the core, so any band edge, level or trapping that they would bring is left out. Unless it is said below, a deep level stays put while those edges move, so its depth changes by that edge's shift.", "The remaining notes are on the crystal's structure and ground state.", "Dy is calculated as trivalent, with its 4f electrons held in the core, so their moment and levels are left out. Its PAW file is pslibrary's, regenerated with an added f projector that was set by agreement with VASP.", "The gap in r²SCAN is usually too narrow, but the 4f levels that are left out, above all Pr's and Tb's, can really lie inside a wide gap, and make the real one narrower still."], "caution": "Some of these results are doubtful; see the notes after them.", "structure": {"cell": {"a": 5.806, "b": 5.887, "c": 10.067, "beta": 125.01}, "sites": [["Sr", "4e", 0.2583, 0.0375, 0.7496], ["Dy", "2a", 0, 0, 0], ["Nb", "2d", 0.5, 0, 0.5], ["O", "4e", 0.1837, 0.0243, 0.2654], ["O", "4e", 0.2676, 0.6968, 0.0416], ["O", "4e", 0.351, 0.2253, 0.0453]], "relaxed_in": "r²SCAN", "starting_structure": "a calculated one from the Open Quantum Materials Database"}, "values": {"host_band_gap_eV": 4.87, "stable_charges": [1, 0, -1], "transition_levels": [{"charges": "+1/0", "above_valence_band_eV": null, "below_conduction_band_eV": null}, {"charges": "0/-1", "above_valence_band_eV": 1.01, "below_conduction_band_eV": 3.86, "kind": "hole localised at the defect"}], "formation_energy_with_fermi_level_at_valence_band_top_eV": {"+1": 1.14, "0": 1.68, "-1": 2.69}, "formation_energy_with_fermi_level_in_mid_gap_eV": 0.25, "growth_for_these_energies": {"favours_the_defect": "most", "chemical_potentials_from_elements_at_0_K_eV": {"Sr": -4.85, "Dy": -8.39}, "in_equilibrium_with": ["O₂ gas at 1000 K and 1 bar", "solid Sr₆Nb₂O₁₁ from Alexandria"]}, "opposite_growth": {"chemical_potentials_from_elements_at_0_K_eV": {"Sr": -2.18, "Dy": -3.3}, "in_equilibrium_with": ["solid Dy₂O₃ from the Materials Project", "solid SrNb₂O₄ from the Materials Project", "solid Dy₁₁Nb₃O₂₄ (structure by analogy)"], "adds_to_formation_energy_eV": 2.42}, "unpaired_electrons_outside_4f_shells": {"+1": 0, "0": 1, "-1": 0}, "capture_of_a_carrier": {"charge_before": 0, "captures": "electron", "zero_phonon_line_eV": 3.86, "relaxation_energy_eV": 1.53, "mean_phonon_energy_meV": 53, "huang_rhys_factor": 28.6, "classical_barrier_to_nonradiative_capture_eV": 0.89, "emission_peak_if_radiative_eV": 2.34, "emission_width_at_300_K_eV": 0.76}}, "ground_state": {"method": "r²SCAN", "program": "our DFT code", "energy_above_hull_meV_per_atom": 0, "magnetic_order_without_4f_moments": "none"}, "notes_on_the_results": {"notes": ["The level (+1/0) isn't settled, since if the localised hole comes out too deep, it comes out too near the valence band. The crossing (+1/−1) doesn't depend on that, and lies 0.77 eV above the valence-band top. At the level (0/−1) the hole is localised on a pair of O that were 2.77 Å apart. Its energy is taken from the orbital that it empties, in the distorted cell with that orbital filled, since r²SCAN would spread it out, and moves with the valence-band top from r²SCAN to HSE06.", "At a charge of −1, it has 6 O at 2.37 Å, where Dy had 6 O at 2.24 Å. At a charge of +1, it has 6 O at 2.28 to 2.41 Å, where Dy had 6 O at 2.24 Å, and one O atom has moved 1.3 Å off its site, and two O have formed a bond of 1.51 Å. At a charge of 0 the defect has the localised hole. It is shared by two O, which close from 2.77 to 2.31 Å and hold 44% of its orbital each.", "At a charge of 0 the defect can capture an electron from the conduction-band bottom, which frees 3.86 eV. The atoms then move, by 4.3 amu^½ Å in mass-weighted distance, and give 1.53 eV to phonons, so the emission peaks at 2.34 eV. Of that relaxation, 0.36 eV is the correction for the cell's size, mostly for the ions' polarisation beyond it. The motion and its forces are only those within the cell. By the forces that set off that motion, the phonons' mean energy is 53 meV, and so the Huang–Rhys factor is 29. That makes the band 0.67 eV wide at half its height in the cold, and 0.76 eV at 300 K. The two states' parabolas cross 0.89 eV up, which is the classical barrier to capture without light. Any error in HSE06's gap passes into these energies. Stiff modes rule the phonons' mean energy, so the Huang–Rhys factor is a lower bound. The electron is taken from its band's edge, though by this method it first traps itself in this crystal, by 0.33 eV, which would lower the zero-phonon line by as much. In our tests in GaN, this method's emission peaks were 0.15 to 0.9 eV too low.", "These further numbers aren't settled. A state at a charge of +2 isn't counted, since this method can't put a further, loosely held hole on the same footing as the trapped first one. If it is counted, then by r²SCAN's own states, at +3, +2, +1 and −1, without the trapped one, (+2/+1) lies 0.05 eV above the valence-band top. A carrier in a wide orbital is counted from its band edge there, and moves with it from r²SCAN to HSE06. The energy of so spread a hole depends on the cell. At its one k-point, the perfect crystal's highest filled level lies 0.06 eV below the valence-band top.", "By this method a hole also traps itself in the perfect crystal, by 0.72 eV, so no more than the rest of its depth binds it to the defect.", "These numbers aren't settled, and are only for information. Counted from the valence-band top, the runs put the level (+1/0) at 0.54 eV.", "O₂ is taken as no richer than at 1000 K and 1 bar, and all else is at 0 K. With the Fermi level less than 2.19 eV below the conduction-band bottom its energy is below zero, so it would form until it had pushed the Fermi level back.", "The charge 0 is stable by only 0.24 eV, which is within this method's error, so it may not be stable at all. This Sr has no valence electron left to give once the defect's charge is −1, so at +1 the further holes are on the host's atoms. Only the nearest neighbours are listed, so longer bonds may be left out. In such a compound of Nb, HSE06's gap may be too wide as well as too narrow, and the levels' depths err with it. The edges' error also passes into the formation energies of charged states, and of those with a shallow or localised carrier."]}, "run_times": {"this_property": ["Our DFT code, r²SCAN single point (20 atoms, 36 k-points): 15 s on 4 vCPUs (AMD EPYC).", "Our DFT code, HSE06 single point with band energies (20 atoms, 24 k-points, bands at 5 k-points): 1.9 min on 16 vCPUs (AMD EPYC).", "Our DFT code, r²SCAN single point with band energies (20 atoms, 64 k-points, bands at 4 k-points): 21 s on 4 vCPUs (AMD EPYC).", "Our DFT code, r²SCAN DFPT Γ-point phonons, permittivity and Born charges with their ground state (20 atoms, 36 k-points, 144-point k-mesh for the field's response in a reduced basis): 8.5 min on 16 vCPUs (AMD EPYC).", "pydefect, finite-size charge corrections, 20 runs: 2 to 3 s each on 4 vCPUs, summing to 47 s.", "Its runs, timed or not, include those on the perfect crystal, and any on an element, but not those behind its hull of competing phases."]}}